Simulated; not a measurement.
{"formula": "WMnIr6", "space_group": "P4/mmm", "property": "electric field gradients and quadrupole couplings", "method": {"name": "r²SCAN", "program": "dft", "known_error": "These runs use the DFT code's usual PAW data, as the ground state did."}, "notes": ["The gradients are for atoms at rest. Vzz is the tensor's principal value of largest size. A coupling is the size of eQVzz/h, for the isotope's tabulated quadrupole moment Q (Stone, IAEA, INDC(NDS)-0833, 2021). A site's number counts its element's sites in the structure's order.", "Spin–orbit coupling is left out, which can move the gradients at and beside W and Ir. In our tests it moved some heavy elements' by next to nothing, and Bi's in Bi₂Se₃ by over half.", "We haven't compared a gradient at W with measurement, so the known error doesn't cover it.", "The gradients are those of the magnetic state, whose order, uneven filling of the orbitals or slight distortion can give a site a gradient or an asymmetry that the structure's symmetry forbids. Where it makes a site's atoms differ, the largest is given. An NQR line leaves out the hyperfine field of that order, which would split it.", "The remaining notes are on the crystal's structure and ground state.", "r²SCAN can give a metal moments that are too large, or that the real one lacks, and can choose the wrong order."], "caution": "Some of these results are doubtful; see the notes after them.", "values": {"sites": {"W": {"Vzz_1e21_V_per_m2": -2.29, "asymmetry": 0.0}, "Mn": {"Vzz_1e21_V_per_m2": -1.12, "asymmetry": 0.0, "isotope": "55Mn", "quadrupole_coupling_size_MHz": 8.93, "highest_NQR_line_MHz": 2.68}, "Ir1": {"Vzz_1e21_V_per_m2": 3.34, "asymmetry": 0.26, "Vzz_axis": "at right angles to c (towards a neighbouring Mn)", "isotope": "191Ir", "quadrupole_coupling_size_MHz": 65.9, "highest_NQR_line_MHz": 33.3}, "Ir2": {"Vzz_1e21_V_per_m2": -2.78, "asymmetry": 0.16, "Vzz_axis": "at right angles to c", "isotope": "191Ir", "quadrupole_coupling_size_MHz": 54.9, "highest_NQR_line_MHz": 27.6}}}, "structure": {"cell": {"a": 5.443, "c": 3.85}, "sites": [["W", "1a", 0, 0, 0], ["Mn", "1c", 0.5, 0.5, 0], ["Ir", "2f", 0, 0.5, 0], ["Ir", "4k", 0.2478, 0.2478, 0.5]], "relaxed_in": "r²SCAN", "starting_structure": "a calculated one from the Alexandria database"}, "ground_state": {"method": "r²SCAN", "program": "dft", "energy_above_hull_meV_per_atom": 0, "magnetic_order": "ferromagnetic"}, "notes_on_the_results": {"notes": ["At Ir1, a coarser mesh of k-points changes the gradient by 7%.", "At Ir2, a coarser mesh of k-points changes the gradient by 10%.", "By Löwdin's projections in the DFT code, Ir1's d orbitals hold 7.91 electrons, and dxy + dx²−y² − (dxz + dyz)/2 − dz² is −0.09, with z along the axis of Vzz; Ir2's d orbitals hold 7.92 electrons, and dxy + dx²−y² − (dxz + dyz)/2 − dz² is +0.05, with z along the axis of Vzz. These counts move charge from anions to cations, so they compare only between sites with like neighbours, and to about 0.03 electron. A positive imbalance makes Vzz more positive, but uneven p orbitals, which aren't counted, often outweigh it.", "The gradient at Ir1 and Ir2 is less sure than the known error says.", "At W and Mn, a coarser mesh of k-points may change the gradient by up to a quarter, or by 0.04 × 10²¹ V/m² where it is small."]}, "run_times": {"this_property": ["r²SCAN single point with electric field gradients (8 atoms, 3,388 k-points, spin-polarised): 68 s on 16 vCPUs (Intel Xeon).", "r²SCAN single point with electric field gradients on a coarser k-mesh as a check (8 atoms, 1,620 k-points, spin-polarised): 72 s on 4 vCPUs (Intel Xeon).", "r²SCAN single point (8 atoms, 896 k-points, spin-polarised): 69 s on 4 vCPUs (AMD EPYC).", "Together these used 28 vCPU-minutes."]}}